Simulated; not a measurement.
{"formula": "Sm", "space_group": "R-3m", "property": "sound speeds, the Debye temperature, and rough estimates of the thermal conductivity", "method": {"name": "Christoffel's equation for sound, starting from the crystal as relaxed in r²SCAN", "program": "dft", "run_in": "r²SCAN", "by_quantity": ["Debye temperature, longitudinal speed of sound, transverse speed of sound: r²SCAN, from the elastic constants"], "in_general": "The elastic constants, from strained cells in the ground state's own method, give the speeds and the Debye temperature. Cahill's model gives the conductivity of a glass, and Slack's formula a rough one for the crystal, with no scattering calculated and the anharmonicity guessed from Poisson's ratio. In our test on 51 measured crystals, with r²SCAN's elastic constants, Slack's was typically off by a factor of 2.6, either way. The ground state's own program gives the stresses. Our own scripts fit the elastic constants to them, and apply the published formulas.", "caveats": ["Our PAW files hold the 4f electrons of Sm in the core, as those of a trivalent ion, so its 4f moments and levels are left out unless a method treats that shell by name."]}, "values": {"longitudinal_sound_speed_of_a_polycrystal_in_km/s": 2.95, "shear_sound_speed_of_a_polycrystal_in_km/s": 1.74, "Debye_mean_of_the_sound_speeds_in_km/s": 1.92, "highest_sound_speed_in_any_direction_in_km/s": 3.14, "lowest_sound_speed_in_any_direction_in_km/s": 1.53, "acoustic_impedance_of_a_polycrystal_in_MRayl": 21.3, "Debye_temperature_from_the_elastic_constants_in_K": 176, "least_lattice_thermal_conductivity_at_300_K_by_Cahill's_model_in_W/(m_K)": 0.33, "lattice_thermal_conductivity_at_300_K_by_Slack's_formula_in_W/(m_K)": null}, "structure": {"cell": {"a": 3.68, "c": 26.449}, "sites": [["Sm", "3a", 0, 0, 0], ["Sm", "6c", 0, 0, 0.2225]], "relaxed_in": "r²SCAN", "starting_structure": "a measured one from the Crystallography Open Database"}, "notes_on_the_results": {"notes": ["Sound, from the elastic constants by the DFT code's r²SCAN: in a polycrystal 2.95 km/s lengthwise and 1.74 in shear, from a bulk modulus of 33.5 GPa, a shear modulus of 22.0 GPa and a density of 7.25 g/cm³. Its acoustic impedance is 21.3 MRayl.", "The three waves' speeds in km/s are 3.03, 1.85 and 1.53 along a; 3.14, 1.63 and 1.63 along c. Over all directions they range from 1.53 to 3.14.", "Debye temperature: 176 K, from a mean speed of 1.92 km/s, which is over the single crystal's directions and weights the slowest waves most.", "Cahill's model gives 0.33 W/(m K) at 300 K for the conductivity that its lattice would have as a glass, which is roughly the least that it could have.", "In r²SCAN it is a metal, whose electrons carry and scatter heat, so Slack's estimate is left out."]}, "run_times": {"this_calculation": ["r²SCAN relaxation in a fixed cell for the elastic constants, 10 runs (3 atoms, 20×20×20 k-mesh, spin-polarised): from 4.1 min to 18 min (both of those: 3 steps) on 16 vCPUs, summing to 1.7 h."]}}